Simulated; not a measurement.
{"formula": "Ag(XeF2)2(PF6)", "space_group": "I4/mcm", "property": "relaxed structure and formation energy", "method": {"name": "r²SCAN+rVV10", "program": "dft", "known_error": "On layered crystals in our tests, it missed measured formation enthalpies by 0.08 eV per atom and volumes by 1.9% on average; but in 131 F-rich crystals, r²SCAN+rVV10, mostly without a U, made every volume smaller than the measured one, by 6% on average. Its competing phases and elements may have used one too. Put on one zero, their energies agreed within 0.13 meV per atom in nine of ten, but about one magnetic run in fifty ended in another state."}, "notes": ["The values with spin–orbit coupling rest on a further run, with no atom moved. All the others leave it out.", "The hull is built from a list of measured and predicted phases of these elements, in the same method. Most of those were relaxed by a learned potential and then loosely by DFT, which in a few left the potential's cell as it was.", "In our tests the cohesive energies of 22 transition metals missed by 0.4 eV per atom on average, and a compound carries its elements' errors in proportion.", "A label such as F1 counts that element's sites, in the structure's order.", "Our list of phases has no other structure of this formula, so none was compared.", "r²SCAN+rVV10 puts Cu's and Ag's filled d levels too high, so such a compound's gap is typically 1 to 2 eV too narrow, and can close."], "values": {"formation_energy_eV_per_atom": -1.736, "energy_above_hull_meV_per_atom": 0, "cohesive_energy_eV_per_atom": 2.85, "band_gap_eV": 1.7, "gap_is_direct": false, "least_direct_gap_eV": 1.84, "density_g_per_cm3": 4.6, "volume_Å3_per_atom": 15.26, "magnetic_order": "none", "formation_energy_with_spin_orbit_eV_per_atom": -1.745, "band_gap_with_spin_orbit_eV": 1.65, "least_direct_gap_with_spin_orbit_eV": 1.8, "dimensions_of_bonding": 2, "is_polar": false, "nearest_neighbours_Å": {"P–F": 1.62, "Xe–F": 2.04, "Ag–F": 2.29}, "neighbours": {"Ag": "8 F (4 at 2.29 and 4 at 2.73 Å) [distorted AgF₈ cube]", "P": "6 F at 1.62 Å", "Xe": "2 F at 2.04 Å (180° apart)", "F1": "1 P at 1.62 Å", "F2": "1 P at 1.62 Å and 1 Ag at 2.73 Å (P–F–Ag 140°)", "F3": "1 Xe at 2.04 Å and 1 Ag at 2.29 Å (Xe–F–Ag 166°)"}, "lowest_mixture_of_other_formulas": [{"formula": "PF5", "space_group": "P6_3/mmc", "share_of_atoms": 0.429, "formation_energy_eV_per_atom": -2.827, "structure_is_from": "the Materials Project"}, {"formula": "XeF2", "space_group": "I4/mmm", "share_of_atoms": 0.321, "formation_energy_eV_per_atom": -0.699, "structure_is_from": "the Materials Project"}, {"formula": "AgF2", "space_group": "Pbca", "share_of_atoms": 0.214, "formation_energy_eV_per_atom": -1.343, "structure_is_from": "the Materials Project"}, {"formula": "Xe", "space_group": "P6_3/mmc", "share_of_atoms": 0.036, "formation_energy_eV_per_atom": -0.171, "structure_is_from": "the Materials Project"}], "energy_above_that_mixture_meV_per_atom": -6}, "structure": {"cell": {"a": 8.211, "c": 12.675}, "sites": [["Ag", "4d", 0, 0.5, 0], ["P", "4c", 0, 0, 0], ["Xe", "8e", 0.25, 0.25, 0.25], ["F", "8f", 0, 0, 0.1276], ["F", "16k", 0.0838, 0.1786, 0], ["F", "16l", 0.116, 0.616, 0.1464]], "relaxed_in": "r²SCAN+rVV10", "before_relaxation": {"source": "a measured one from the Crystallography Open Database", "space_group": "I-4c2", "cell": {"a": 8.467, "c": 12.745}, "sites": [["Ag", "4a", 0, 0, 0.25], ["P", "4c", 0, 0.5, 0.25], ["Xe", "8h", 0.247, 0.747, 0], ["F", "8g", 0, 0.5, 0.1249], ["F", "16i", 0.0789, 0.3283, 0.249], ["F", "16i", 0.112, 0.124, 0.5974]]}}, "measured": ["Measured at an unlisted temperature, in space group I-4c2: a = 8.467 Å and c = 12.745 Å (Solid State Sciences, 2002; COD 1509315). The relaxed volume is 6.5% smaller. The relaxed crystal is more symmetric than the measured one: its cell's shape differs by strains of up to 1.7%, and its atoms are displaced by up to 0.11 Å."], "notes_on_the_results": {"notes": ["DFT reaches this structure both by itself and after a learned potential has taken the relaxation's first steps. No distortion of lower symmetry was looked for, except any that an order of spins or orbitals brings, so the crystal may be unstable against one.", "Its volume ends 6% smaller than in the measured structure from which it began. The calculation leaves out thermal and zero-point expansion.", "The crystal's relaxation began in space group I-4c2 with 28 atoms in the primitive cell, and ended within 0.03 Å of the higher symmetry of space group I4/mcm.", "Through its 8 F, Ag shares corners with 4 P. Through its 6 F, P shares corners with 4 Ag. That count leaves out Xe.", "The strongest bonds, judged by their lengths, form layers and separate PF₆ groups, and the shortest contact between those is Ag–F at 2.73 Å.", "The formation energy is relative to fcc Ag, black P (measured enthalpies usually start from red P or else from white P, which lies higher), Xe atoms and F₂ molecules.", "No moments survive from a start with parallel spins.", "The band gap is indirect, from Γ to the zone-boundary point k = (0, 0, 1). The least direct gap lies at Γ. Here k is in the reciprocal axes of the conventional cell."]}, "run_times": {"relaxation_and_ground_state": ["r²SCAN+rVV10 single point, 3 runs (28 atoms): from 12 s (16 k-points) to 38 s (3×3×3 k-mesh, spin-polarised) on 4 vCPUs (AMD EPYC), summing to 81 s.", "r²SCAN+rVV10 relaxation, 4 runs (28 atoms): from 13 s (16 k-points, 6 steps) to 22 s (5×5×5 k-mesh, 2 steps) on 16 vCPUs (AMD EPYC), summing to 67 s.", "r²SCAN+rVV10 single point with band energies, 2 runs (28 atoms, 3×3×3 k-mesh): 13 s (bands at 19 k-points) and 19 s (bands at 37 k-points) on 16 vCPUs (AMD EPYC).", "r²SCAN+rVV10 single point with band energies (28 atoms, 3×3×3 k-mesh, bands at 6 k-points): 24 s on 4 vCPUs (AMD EPYC).", "r²SCAN+rVV10+SOC single point with band energies (28 atoms, 16 k-points, bands at 9 k-points): 25 s on 16 vCPUs (AMD EPYC).", "Together these used 40 vCPU-minutes."]}}